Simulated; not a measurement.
{"formula": "Ag2HgGeTe2Se2", "space_group": "Fmm2", "property": "band gap", "method": {"name": "HSE06, without phonons or spin–orbit coupling, but for the values that name the coupling", "program": "dft", "known_error": "In our tests on 80 compounds of Cu or Ag, HSE06 missed the measured gap by 0.35 eV on average, and was usually too narrow."}, "notes": ["The change that spin–orbit coupling makes to the gap is from HSE06 made self-consistent with it.", "The remaining notes are on the crystal's structure and ground state.", "r²SCAN+rVV10 puts Cu's and Ag's filled d levels too high, so such a compound's gap is typically 0.6 to 1.1 eV too narrow, and can close."], "caution": "Some of these results are doubtful; see the notes after them.", "structure": {"cell": {"a": 8.567, "b": 8.822, "c": 12.216}, "sites": [["Ag", "8b", 0.25, 0.25, 0], ["Hg", "4a", 0, 0, 0.2385], ["Ge", "4a", 0, 0, 0.7265], ["Te", "8c", 0, 0.2302, 0.8589], ["Se", "8d", 0.2281, 0, 0.6128]], "relaxed_in": "r²SCAN+rVV10", "starting_structure": "a calculated one from the Open Quantum Materials Database"}, "values": {"band_gap_eV": 0.26, "gap_type": "direct", "valence_top_at": "Γ", "conduction_bottom_at": "Γ", "least_direct_gap_eV": 0.26, "band_gap_with_spin_orbit_eV": 0.16, "least_direct_gap_with_spin_orbit_eV": 0.16}, "ground_state": {"method": "r²SCAN+rVV10", "program": "dft", "energy_above_hull_meV_per_atom": 43, "band_gap_eV": 0.0, "band_gap_with_spin_orbit_eV": 0.0, "magnetic_order": "none"}, "notes_on_the_results": {"notes": ["In so narrow a gap the coupling may have inverted the bands, which this calculation doesn't check."]}, "run_times": {"this_property": ["HSE06 single point with band energies, 6 runs (8 atoms): from 56 s (45 k-points, bands at 5 k-points) to 3.5 min (75 k-points, bands at 5 k-points) on 16 vCPUs, summing to 11 min.", "HSE06 single point, 2 runs (8 atoms): 53 s (45 k-points) and 61 s (75 k-points) on 16 vCPUs (Intel Xeon).", "HSE06+SOC single point with band energies, 6 runs (8 atoms, 45 k-points): from 2.7 min (bands at 2 k-points) to 15 min (bands at 17 k-points) on 32 vCPUs (AMD EPYC), summing to 47 min.", "Together these used 28 vCPU-hours."]}}